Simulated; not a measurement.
{"formula": "Ba2OSe", "space_group": "Pnma", "property": "lattice thermal conductivity", "of": {"temperature_K": 300}, "method": {"name": "the phonons' Boltzmann equation by relaxation times, with three-phonon and isotope scattering, and wave-like tunnelling between branches, on forces from r²SCAN+rVV10", "program": "The DFT code and phono3py 4.13, with our own scripts for the force constants", "known_error": "In our tests near 300 K, some in PBEsol, crystals that were too anharmonic for this method or had imaginary modes came out at 0.3 to 4 times the measured value."}, "notes": ["The crystal is taken as perfectly ordered, and any mixing of its elements on one kind of site, as in a solid solution, would usually lower the conductivity, and greatly if their masses differ widely.", "An element's sites are numbered in the order in which the structure lists them.", "Wavevectors q are in the reciprocal axes of the conventional cell.", "The remaining notes are on the crystal's structure and ground state.", "The gap in r²SCAN+rVV10 is typically 20 to 30% too narrow, by our tests."], "caution": "Some of these results are doubtful; see the notes after them.", "structure": {"cell": {"a": 6.814, "b": 4.415, "c": 16.91}, "sites": [["Ba", "4c", 0.1522, 0.25, 0.1927], ["Ba", "4c", 0.2626, 0.25, 0.9195], ["O", "4c", 0.2923, 0.25, 0.3306], ["Se", "4c", 0.2459, 0.25, 0.5691]], "relaxed_in": "r²SCAN+rVV10", "starting_structure": "a calculated one from the Open Quantum Materials Database"}, "values": {"conductivity_W_per_m_K": null}, "ground_state": {"method": "r²SCAN+rVV10", "program": "dft", "energy_above_hull_meV_per_atom": 143, "magnetic_order": "none"}, "notes_on_the_results": {"notes": ["The conductivity isn't settled, since the fitted force constants give imaginary phonons, among them one of 0.8i cm⁻¹ at q = (0, 0, 1/6) (in the Brillouin zone of Pnma), moving the atoms mostly along b, with 74% of its kinetic energy on Ba (38% on Ba1 and 37% on Ba2) and 22% on Se, which may be the fit's error or a real instability.", "With the imaginary modes simply left out, phono3py gives 1.5 W/(m K) at 300 K, as a mean over directions, with principal values from 1.1 to 2.2. That is by relaxation times and tunnelling, and without four-phonon scattering. It may be far off, and counts as no value. In our test in DFT, five real crystals with modes of up to 110i cm⁻¹ came out at 0.3 to 1.9 times their measured conductivities.", "In its harmonic spectrum, by frozen waves, a mode at Γ or on the zone's boundary is too soft, beside the calculation's noise, to be sure of its frequency or that it's real.", "The remaining notes are on the crystal's structure and ground state.", "Another structure of this formula, one built by analogy with a form of Ba₂OTe, in space group P4/nmm, lies 114 meV per atom below the crystal."]}, "run_times": {"this_property": ["Drawing of randomly displaced supercells: 1 s on 4 vCPUs (AMD EPYC).", "r²SCAN+rVV10 single point, 88 runs: from 5 s (48 atoms, 3 k-points) to 36 s (48 atoms, 4 k-points) on 16 vCPUs, summing to 16 min.", "r²SCAN+rVV10 single point, 2 runs (48 atoms, 2 k-points): 10 s each on 4 vCPUs (AMD EPYC).", "r²SCAN DFPT permittivity and Born charges with their ground state (16 atoms, 30 k-points, further k-points of its own for the field's response): 27 s on 16 vCPUs (AMD EPYC).", "phono3py, harmonic phonons, after a fit of force constants to given forces (16 atoms, 405 q-points): 61 s on 16 vCPUs (AMD EPYC).", "phono3py, phonon Boltzmann transport by relaxation times with three-phonon scattering, after a fit of force constants to given forces (16 atoms, 405 q-points): 2.5 min on 16 vCPUs (AMD EPYC).", "Together these used 5.4 vCPU-hours."]}}